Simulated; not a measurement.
{"formula": "NH4InI4", "space_group": "I4_1/a", "property": "orbital make-up of the electronic states", "method": {"name": "r²SCAN+rVV10, with Löwdin's projections of the states", "program": "our DFT code", "known_error": "In our tests on 61 crystals, our DFT code and VASP agreed within 0.05 eV on a centre and 1 point on a share nine times in ten, but another choice of orbitals often changes a share by 10 to 60% of itself, and typically moves a centre by 0.1 eV, or by 0.3 for an early metal's d and 0.7 for a metal's p."}, "notes": ["Our DFT code projects the states on free atoms' orbitals, made orthogonal by Löwdin's method, and our own script averages over energy, so counts and shares are approximate.", "A shell's centre is the mean energy of the middle 80% of its filled states, over all its element's atoms, and its marks are the means around their 10% and 90% points. Its count includes its share of the bonds, so a formally empty shell has one too.", "Energies are from the valence-band top, and states are counted down to −12 eV, or −17 for In 5s. A shell may have gaps between its marks, so its centre is a mean and needn't be a level. Weight in a distant band can pull a mark far out, and the centre too.", "The shares of the highest filled and the lowest empty state are means over any states that are degenerate with them. Those within 0.3 eV can differ, since a flatter band nearby can outweigh that state.", "The rest of the states lies in shells that aren't named, such as most elements' outer s, or in no orbital, as between the atoms.", "These states are calculated without spin–orbit coupling, which would split I 5p and In 5p.", "The remaining notes are on the crystal's structure and ground state.", "In a crystal of molecules, the gap in r²SCAN+rVV10 was typically 35 to 45% narrower than by G₀W₀ in our tests.", "With spin–orbit coupling a gap in r²SCAN+rVV10 is usually too narrow, so it needn't be nearer the real one than the gap without."], "caution": "Some of these results are doubtful; see the notes after them.", "structure": {"origin_choice": 2, "cell": {"a": 7.798, "c": 17.405}, "sites": [["N", "4a", 0, 0.25, 0.125], ["H", "16f", 0.0373, 0.1493, 0.1592], ["In", "4b", 0, 0.25, 0.625], ["I", "16f", 0.1631, 0.4989, 0.7092]], "relaxed_in": "r²SCAN+rVV10", "starting_structure": "a calculated one, made by putting other elements into a structure from the Materials Project or the Crystallography Open Database and relaxing it with the learned potential PET-OMat"}, "values": {"filled_shells": {"N 2p": {"electrons_per_atom": 4.2, "centre_eV": -8.82, "lower_mark_eV": -8.9, "upper_mark_eV": -8.8}, "H 1s": {"electrons_per_atom": 0.5, "centre_eV": -8.82, "lower_mark_eV": -9.1, "upper_mark_eV": -7.3}, "In 5s": {"electrons_per_atom": 1.0, "centre_eV": -5.69, "lower_mark_eV": -11.9, "upper_mark_eV": -4.7}, "In 5p": {"electrons_per_atom": 1.6, "centre_eV": -4.71, "lower_mark_eV": -11.5, "upper_mark_eV": -1.8}, "I 5p": {"electrons_per_atom": 5.3, "centre_eV": -1.2, "lower_mark_eV": -2.8, "upper_mark_eV": -0.3}}, "shares_within_0.3_eV_of_the_valence_band_top_percent": {"I 5p": 99, "the rest": 1}, "shares_within_0.3_eV_of_the_conduction_band_bottom_percent": {"I 5p": 45, "In 5s": 43, "H 1s": 1, "In 5p": 1, "the rest": 9}, "shares_of_the_highest_filled_state_percent": {"I 5p": 99, "the rest": 1}, "shares_of_the_lowest_empty_state_percent": {"In 5s": 42, "I 5p": 40, "H 1s": 7, "the rest": 12}}, "ground_state": {"method": "r²SCAN+rVV10", "program": "our DFT code", "energy_above_hull_meV_per_atom": 1, "magnetic_order": "none"}, "notes_on_the_results": {"notes": ["What a shell has below the lowest energy that is counted, as in the 2s bands of N, O and F, is left out, so its count can be short. That limit may run through a band here, so the marks and centres of In 5p may depend on it."]}, "run_times": {"this_property": ["Our DFT code, r²SCAN+rVV10 single point with density of states (20 atoms, 4×4×4 k-mesh, 8×8×8 k-mesh for the density of states): 20 s on 16 vCPUs (AMD EPYC)."]}}